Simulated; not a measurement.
{"formula": "Co3V2O8", "space_group": "Cmc2_1", "property": "Bader charges", "method": {"name": "r²SCAN+U (U = 2.3 eV on Co and 1 eV on V), with Bader's analysis of the density", "program": "our DFT code", "known_error": "In our tests on over 100 crystals, our DFT code's and VASP's mean charges of an element differed by 0.01 e in the median, and by about 0.3 e at most, in perchlorates, where our DFT code's match a calculation with all the electrons."}, "notes": ["Sites are numbered by element in the order of the structure's list, and are given only where an element's atoms differ by 0.05 e or more.", "A Bader charge is not an oxidation state: in a salt it's usually smaller, and in an alloy it also counts how the atoms share the space.", "Our own script averages the atoms' charges, and gives any maximum of the density on a bond between two like atoms of a non-metal or metalloid to those atoms.", "The remaining notes are on the crystal's structure and ground state.", "The crystal's structure is within 0.1 Å of space group Cmce.", "In our tests on oxides, the gap in r²SCAN with a U missed measured ones by 0.5 eV on average, and was about as often too wide as too narrow.", "r²SCAN+U can choose the wrong magnetic order, or give one to a crystal that really has none.", "With a U, an order of the d orbitals can distort a crystal far more than it really does."], "structure": {"cell": {"a": 6.023, "b": 11.518, "c": 8.294}, "sites": [["Co", "4a", 0, 0.2482, 0], ["Co", "8b", 0.2496, 0.3834, 0.2484], ["V", "4a", 0, 0.1273, 0.3815], ["V", "4a", 0, 0.3725, 0.6189], ["O", "4a", 0, 0.0003, 0.7745], ["O", "4a", 0, 0.2484, 0.247], ["O", "4a", 0, 0.2502, 0.7521], ["O", "4a", 0, 0.4983, 0.7294], ["O", "8b", 0.23, 0.3687, 0.4995], ["O", "8b", 0.2305, 0.1333, 0.5004]], "relaxed_in": "r²SCAN+U (U = 2.3 eV on Co and 1 eV on V)", "starting_structure": "a measured one from the Crystallography Open Database"}, "values": {"mean_charges_e": {"Co": 1.47, "V": 2.28, "O": -1.12}, "charges_of_unlike_sites_e": {"O1": -1.11, "O2": -1.21, "O3": -1.21, "O4": -1.11, "O5": -1.09, "O6": -1.09}, "mean_basin_volumes_Å3": {"Co": 8.8, "V": 7.5, "O": 12.8}}, "ground_state": {"method": "r²SCAN+U", "program": "our DFT code", "energy_above_hull_meV_per_atom": 0, "magnetic_order": "ferromagnetic"}, "notes_on_the_results": {"notes": ["The remaining notes are on the crystal's structure and ground state.", "The crystal's relaxation began in space group Cmce with 26 atoms in the primitive cell, and didn't keep that symmetry."]}, "run_times": {"this_property": ["Our DFT code, r²SCAN+U single point with Bader charges (26 atoms, 180 k-points, spin-polarised): 93 s on 16 vCPUs (AMD EPYC)."]}}